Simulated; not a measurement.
{"formula": "Y2ScMg", "space_group": "P4/mmm", "property": "magnetic ground state among collinear orders", "method": {"name": "r²SCAN", "program": "dft", "known_error": "On metals with no moment on V to Ni or in an f shell in our tests, it told rightly whether a magnet has a net moment or is an antiferromagnet in 4 of 7, gave moments to 7 of 18 that have no magnetic order, and made weak magnets' moments several times too large. Its competing phases and elements may have used any of our builds. Put on one zero, their energies agreed within 0.13 meV per atom in nine of ten, but about one magnetic run in fifty ended in another state."}, "notes": ["The moments are spins alone, and a site's is that within a sphere whose radius is about 0.4 of its atom's shortest bond.", "The polarisation is averaged over about 0.1 eV.", "r²SCAN can give a metal moments that are too large, or that the real one lacks, and can choose the wrong order."], "caution": "Some of these results are doubtful; see the notes after them.", "values": {"magnetic_order": "ferromagnetic", "kind_of_order_is_decided_in_this_method": true, "net_moment_μB_per_formula_unit": 1.15, "magnetisation_T": 0.12, "site_moments_μB": {"Y": 0.13, "Sc": 0.48, "Mg": -0.03}, "spin_polarisation_at_fermi_level_percent": 24, "list_of_orders": [{"order": "parallel spins", "energy_meV_per_magnetic_atom": 0}, {"order": "spins opposed in none of the Sc–Sc pairs at 3.66 Å and half at 8.55 Å", "energy_meV_per_magnetic_atom": 28}, {"order": "spins opposed in half of the Sc–Sc pairs at 3.66 Å and all at 8.55 Å (0.3 μB on Sc)", "energy_meV_per_magnetic_atom": 44}, {"order": "spins opposed in none of the Sc–Sc pairs at 3.66 Å and all at 8.55 Å (0.4 μB on Sc)", "energy_meV_per_magnetic_atom": 52}]}, "structure": {"cell": {"a": 3.657, "c": 8.558}, "sites": [["Y", "2g", 0, 0, 0.2554], ["Sc", "1c", 0.5, 0.5, 0], ["Mg", "1d", 0.5, 0.5, 0.5]], "relaxed_in": "r²SCAN", "starting_structure": "a calculated one from the Alexandria database"}, "ground_state": {"method": "r²SCAN", "program": "dft", "energy_above_hull_meV_per_atom": 44}, "notes_on_the_results": {"notes": ["By their coarse meshes of k-points, the list's energies can be several meV off.", "This is the lowest state found from eight collinear starts. The list's distances and energies, per Sc, are from rougher runs with fewer k-points, on the structure relaxed from parallel spins. With the two compared states relaxed and with the full k-points, the best other state of short period (spins opposed in half of the pairs at 3.66 Å and all at 8.55 Å) lies 44 meV per Sc higher. An order that turns over less often, as with two layers up and two down, or unevenly, as with one spin in four, lies closer to parallel spins, at +28 meV per Sc in the rougher runs, but isn't counted as the best other state. The list leaves out further states, from +63 up."]}}